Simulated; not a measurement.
{"formula": "Zn8GaAl2", "space_group": "C2/m", "property": "plasma frequency and Fermi velocity", "method": {"name": "r²SCAN", "program": "The DFT code and BoltzTraP2 26.3.1", "known_error": "In our tests on 28 metals, its plasma frequencies missed the measured ones by 13% in the median and were mostly too high, most of all in the magnets Fe and FeSn, at 1.7 and 2.6 times the measured."}, "notes": ["BoltzTraP2 interpolated the bands from 15940 irreducible k-points. The sums over the Fermi surface are at 300 K, without spin–orbit coupling. The plasma frequency is Drude's, unscreened. All electrons are taken to have one mean free path λ, which isn't calculated. Correlations that make electrons heavier are left out."], "values": {"plasma_frequency_eV": 10.27, "rms_fermi_velocity_1e5_m_per_s": 14.8, "resistivity_times_mean_free_path_1e-16_ohm_m2": 7.14, "lowest_plasma_frequency_eV": 9.55, "highest_plasma_frequency_eV": 10.8, "resistivity_times_mean_free_path_along_best_axis_1e-16_ohm_m2": 6.45, "resistivity_times_mean_free_path_along_worst_axis_1e-16_ohm_m2": 8.03}, "structure": {"cell": {"a": 14.247, "b": 3.902, "c": 6.176, "beta": 106.28}, "sites": [["Zn", "4i", 0.0905, 0, 0.4573], ["Zn", "4i", 0.1822, 0, 0.9089], ["Zn", "4i", 0.3632, 0, 0.8197], ["Zn", "4i", 0.4545, 0, 0.2763], ["Ga", "2a", 0, 0, 0], ["Al", "4i", 0.2733, 0, 0.3617]], "relaxed_in": "r²SCAN", "starting_structure": "a calculated one from the Alexandria database"}, "ground_state": {"method": "r²SCAN", "program": "dft", "energy_above_hull_meV_per_atom": 46, "magnetic_order": "none"}, "notes_on_the_results": {"notes": ["The plasma frequency is 10.80 eV along b, 10.41 at 19° from a and 9.55 at 19° from the normal to the ab plane, with a root mean square of 10.27. On their own k-mesh, these sums have 0.28 states per eV and atom at the Fermi level.", "The resistivity times λ is 6.45 × 10⁻¹⁶ Ω m² along b, 7.10 at 18° from a and 8.03 at 18° from the normal to the ab plane, with a harmonic mean of 7.14."]}, "run_times": {"this_property": ["r²SCAN single point with band energies, 41 runs (11 atoms, 336 k-points): from 22 s (bands at 128 k-points) to 3.4 min (bands at 839 k-points) on 4 vCPUs, summing to 42 min.", "BoltzTraP2, band interpolation and Boltzmann transport, 4 runs (11 atoms): from 17 s (8 bands, 128 irreducible k-points) to 50 s (9 bands, 2,740 irreducible k-points) on 4 vCPUs, summing to 1.9 min.", "BoltzTraP2, band interpolation and Boltzmann transport, 2 runs (11 atoms, 9 bands): 2.0 min (7,352 irreducible k-points) and 15 min (15,940 irreducible k-points) on 32 vCPUs (AMD EPYC).", "Together these used 12 vCPU-hours."]}}